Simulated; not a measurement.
{"formula": "Sr2Au3Ge", "space_group": "Pmm2", "property": "optical response and colour of a metal", "method": {"name": "r²SCAN", "program": "dft", "known_error": "In our tests on 21 metals, its reflectance near 633 nm missed the measured one by 4 percentage points in the median, but by 19 to 28 in copper, TiN and AuAl₂, and in an earlier test by 38 in VN."}, "notes": ["The spectrum is that of independent particles, without local fields or spin–orbit coupling. The free electrons' damping isn't calculated, but taken as 0.1 eV. The transitions between bands are smeared by 0.1 eV, and their lifetimes, which would smooth peaks and dips, are left out.", "A reflectance is a flat surface's at normal incidence, and the colour is that of its mirror reflection in daylight. They and ε are means over polarisations. The film is free-standing and has that mean ε, and the sunlight is AM1.5G. The sphere is far smaller than the wavelength, and a value for a range is a mean over photon energy. The dip is the lowest clear local minimum from 390 to 750 nm, and its place is only rough.", "r²SCAN puts the filled d bands of Au too high, so any transitions from them begin too low, in a true metal by some tenths of an eV.", "The lowest plasmon is taken as the first energy at which ε₁ rises through zero with an ε₂ under 2, or under 5 if that zero is sharp. The strongest peak of energy loss can lie far higher. Over 8 eV ε₁ often grazes zero, so the plasmon can be many eV wide, and another zero could have counted. Its energy hasn't been tested against measurement."], "values": {"unscreened_plasma_energy_of_free_electrons_eV": 4.21, "least_unscreened_plasma_energy_over_polarisations_eV": 3.91, "polarisation_of_plasmon_and_onset": "along a", "lowest_plasmon_eV": 11.33, "interband_onset_eV": null, "reflectance_percent": {"450 nm": 44, "550 nm": 45, "633 nm": 48, "650 nm": 49}, "permittivity_at_633_nm": {"ε1": -2.6, "ε2": 12}, "dip_in_reflectance": {"wavelength_nm": 470, "reflectance_percent": 43}, "interband_ε2": {"0.5 eV": 19, "0.75 eV": 15, "1 eV": 22, "1.25 eV": 26, "1.5 eV": 18, "2 eV": 12, "3 eV": 6.0, "5 eV": 5.1}, "plasmonic_quality_−ε1/ε2_at_633_nm": 0.22, "colour_CIELAB": {"L*": 73, "a*": 3, "b*": 2, "C*": 3}, "sunlight_absorbed_by_an_opaque_piece_percent": 44, "daylight_through_a_10_nm_film_percent": 36, "width_of_hyperbolic_range_eV": 0.33, "absorption_of_a_small_sphere_in_water_um2_per_um3": {"400 to 700 nm": 21, "700 to 1350 nm": 12}, "mean_interband_ε2_from_800_to_2500_nm": 20}, "structure": {"cell": {"a": 4.033, "b": 4.649, "c": 8.009}, "sites": [["Sr", "1a", 0, 0, 0], ["Sr", "1b", 0, 0.5, 0.4834], ["Au", "1c", 0.5, 0, 0.3307], ["Au", "1c", 0.5, 0, 0.6818], ["Au", "1d", 0.5, 0.5, 0.1375], ["Ge", "1d", 0.5, 0.5, 0.8127]], "relaxed_in": "r²SCAN", "starting_structure": "a calculated one from the Alexandria database"}, "ground_state": {"method": "r²SCAN", "program": "dft", "energy_above_hull_meV_per_atom": 25, "magnetic_order": "none"}, "notes_on_the_results": {"notes": ["The free electrons' plasma energy is 4.21 eV (4.4 along a, 3.9 along b and 4.3 along c). The plasmon is given for light polarised along a, where the crystal conducts best. That polarisation's ε₁ first rises through zero at 1.88 eV, but with an ε₂ of 3.1 that is too damped to count as a plasmon. With such a loss a zero counts only if its width is under a fifth of its energy, and this one's width is 1.03 eV. The lowest zero that is sharp, or has little loss, is the plasmon at 11.33 eV.", "Up to 8 eV, the mean ε₂ of the transitions between bands has local peaks of 26 at 1.2 eV and 6.0 at 4.6 eV. For light polarised along a, the ε₂ of the transitions between bands is already over 1 at 0.3 eV, the lowest energy that is looked at, so no onset is given. A clear window, in which it stays under 1 just above the plasmon, is looked for only where the plasmon lies under 5 eV.", "At 633 nm, by axis, ε is 0.49 + 3.0i along a, 5.7 + 20i along b and −14 + 11i along c. Depending on the polarisation, it reflects 21% along a, 50% along b and 74% along c, a contrast of 53 points.", "Between 0.5 and 5 eV, a small sphere of it in water absorbs with its most prominent peak at 1.56 eV, where its cross-section for each volume is 23 μm² per μm³ and ε is −3.1 + 2.9i for the polarisation that absorbs most. By 5 eV that cross-section has risen further, to 64. The sphere's plasmon needs ε₁ near −3.5 and a small ε₂.", "From 3.09 eV to 3.42 eV the crystal is hyperbolic: ε₁ is negative for one polarisation and positive for another, and in both larger in size than ε₂. The loss matters least at 3.32 eV, where ε is 6.5 + 5.0i along a, −6.2 + 5.6i along b and −2.1 + 3.4i along c. Its lower end is set by the negative ε₁, and just beyond it ε is −8.4 + 8.4i along b. Its upper end is set by the positive ε₁, and just beyond it ε is 6.4 + 6.6i along a."]}, "run_times": {"this_property": ["r²SCAN single point with independent-particle optics (6 atoms, 392 k-points, 196-point k-mesh for the optics, 100 bands, k·p interpolation between the k-points): 72 s on 4 vCPUs (AMD EPYC)."]}}